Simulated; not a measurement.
{"formula": "ScAs", "space_group": "Fm-3m", "property": "Seebeck coefficient against doping and temperature", "of": {"carriers": "electrons"}, "method": {"name": "Boltzmann equation at a constant relaxation time, on HSE06's bands with spin–orbit coupling, as our own script fitted them to its levels and r²SCAN's", "program": "The DFT code and BoltzTraP2 26.3.1", "known_error": "In our tests on five undoped semimetals at 300 K, it had the wrong sign in two, and missed the measured coefficients by 8 to 79 μV/K, while it gave another, Fe₂VAl, a false gap of about 1 eV. In later tests with the DFT code on ScAs and WSi₂, whose bands overlap by over 1 eV, it had the right signs, and missed their small coefficients by up to 7 μV/K. Our only test on a doped crystal whose bands overlap by over 0.1 eV in r²SCAN was Cu₃SbSe₄, which is really a semiconductor, and there it missed measured coefficients by up to 370 μV/K."}, "notes": ["Each mass is that of one parabolic band with as many electrons and the same conductivity or Seebeck coefficient. Those are of the electrons alone, and count the undoped crystal's own among them.", "While one sign of carrier conducts, the coefficient depends on how the relaxation time changes with energy, and not on its length. The second set of values has scattering in proportion to the density of states, which in doped crystals missed measurements by more, nearly always falling short, and sometimes had the wrong sign. Among undoped semimetals it had the measured sign in CoSi, NbP, NbAs, TaAs and ScAs, but on r²SCAN's bands not in Fe₂VAl.", "Doping only moves the Fermi level in the static crystal's bands, which is crude at 10²¹ per cm³. Phonon drag and polarons are left out, and whether the crystal can be so doped or so heated isn't calculated."], "caution": "Some of these results are doubtful; see the notes after them.", "values": {"net_doping_per_cm3": [1e+18, 1e+19, 1e+20, 1e+21], "seebeck_coefficient_microvolt_per_K": {"300 K": [-5, -5, -6, -8], "600 K": [-10, -10, -11, -16], "900 K": [-15, -15, -16, -24]}, "seebeck_coefficient_with_scattering_by_density_of_states_microvolt_per_K": {"300 K": [-2, -2, -2, -2], "600 K": [-3, -3, -3, -4], "900 K": [-4, -4, -4, -6]}, "conductivity_over_relaxation_time_1e18_per_ohm_m_s": {"300 K": [120, 120, 130, 160], "600 K": [130, 130, 130, 160], "900 K": [130, 130, 130, 160]}, "undoped_seebeck_coefficient_microvolt_per_K": {"300 K": -5, "600 K": -10, "900 K": -15}, "undoped_seebeck_coefficient_with_scattering_by_density_of_states_microvolt_per_K": {"300 K": -2, "600 K": -3, "900 K": -4}, "undoped_conductivity_over_relaxation_time_1e18_per_ohm_m_s": {"300 K": 120, "600 K": 130, "900 K": 130}, "undoped_carriers_of_each_sign_per_cm3": {"300 K": 5.2e+20, "600 K": 5.4e+20, "900 K": 5.6e+20}, "fermi_level_above_the_conduction_band_bottom_eV": {"300 K": [0.39, 0.39, 0.42, 0.62], "600 K": [0.39, 0.39, 0.41, 0.62], "900 K": [0.39, 0.39, 0.41, 0.61]}, "conductivity_mass_in_electron_masses": {"300 K": [0.23, 0.23, 0.23, 0.28], "600 K": [0.23, 0.23, 0.24, 0.28], "900 K": [0.24, 0.24, 0.24, 0.29]}, "seebeck_mass_in_electron_masses": {"300 K": [0.56, 0.56, 0.56, 0.62], "600 K": [0.57, 0.57, 0.57, 0.63], "900 K": [0.58, 0.58, 0.58, 0.64]}, "highest_power_factor_over_relaxation_time_1e10_W_per_m_K2_s": {"300 K": 1.1, "600 K": 4.2, "900 K": 9.1}, "doping_at_that_power_factor_per_cm3": {"300 K": 1e+21, "600 K": 1e+21, "900 K": 1e+21}, "seebeck_coefficient_at_that_power_factor_microvolt_per_K": {"300 K": -8, "600 K": -16, "900 K": -24}, "overlap_of_these_bands_eV": 1.21}, "structure": {"cell": {"a": 5.475}, "sites": [["Sc", "4a", 0, 0, 0], ["As", "4b", 0.5, 0.5, 0.5]], "relaxed_in": "r²SCAN", "starting_structure": "a measured one from the Crystallography Open Database"}, "ground_state": {"method": "r²SCAN", "program": "dft", "energy_above_hull_meV_per_atom": 0, "magnetic_order": "none"}, "notes_on_the_results": {"notes": ["The bands are r²SCAN's, corrected by a fit to HSE06's own levels at 64 k-points. Near the edges the fit misses a point that is left out of it by about 1 meV, on average.", "The bands have an overlap of 1.21 eV, against an overlap of 1.28 eV in r²SCAN with spin–orbit coupling. A narrow gap or an overlap can change much with the method, and these results with it.", "Within 0.3 eV of their bottom, the conduction bands have minima at X (3 valleys). Valleys with a barrier of under 15 meV between them count as one.", "BoltzTraP2 interpolated the bands from 620 k-points that symmetry leaves distinct, and misses further points in and around the overlap by about 1 meV.", "If the real crystal has a gap, even HSE06 may leave it too narrow or closed, since the structure was relaxed without one, which can move the bonds that set it.", "The undoped crystal's own electrons and holes change the coefficient by 10 μV/K or more up to 10²⁰ per cm³ at 300 K, up to 10²¹ at 600 K and up to 10²¹ at 900 K, and the second set's often at heavier doping and lower temperature too. Those values hang on the overlap, and on giving electrons and holes the same relaxation time.", "The undoped values hang on the overlap, and the coefficient above all on the assumption that electrons and holes have the same relaxation time.", "The highest power factor is sought among the dopings of 10¹⁷ to 10²¹ per cm³ that give the coefficient the carriers' own sign, and leave the Fermi level within 0.5 eV of the overlap. At 300, 600 and 900 K it is still rising at one of those limits. At 300, 600 and 900 K its coefficient is under 100 μV/K in size, so the carriers' own conduction of heat would leave a poor thermoelectric."]}, "run_times": {"this_property": ["r²SCAN+SOC single point with band energies, 8 runs (2 atoms, 11×11×11 k-mesh): from 8 s (bands at 45 k-points) to 29 s (bands at 244 k-points) on 4 vCPUs (Intel Xeon), summing to 2.0 min.", "Gaussian-process model of a hybrid's correction to the bands, 3 runs: 2 s each on 4 vCPUs (AMD EPYC), summing to 6 s.", "HSE06+SOC single point with band energies, 2 runs (2 atoms, 6×6×6 k-mesh, light settings): 2.4 min (bands at 20 k-points) and 2.8 min (bands at 28 k-points) on 16 vCPUs (Intel Xeon).", "BoltzTraP2, band interpolation and Boltzmann transport (2 atoms, 8 bands, 620 irreducible k-points): 61 s on 4 vCPUs (AMD EPYC).", "BoltzTraP2, band interpolation and search for valleys (2 atoms, 8 bands, 620 irreducible k-points): 54 s on 4 vCPUs (AMD EPYC).", "Together these used 98 vCPU-minutes."]}}